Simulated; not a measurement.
{"formula": "PdGeSeS2", "space_group": "C2/m", "property": "relaxed structure and formation energy", "method": {"name": "r²SCAN+rVV10", "program": "dft", "known_error": "On crystals of molecules or chains in our tests, it missed measured formation enthalpies by 0.07 eV per atom and volumes by 3% on average. Its competing phases and elements may have used one too. Put on one zero, their energies agreed within 0.13 meV per atom in nine of ten, but about one magnetic run in fifty ended in another state."}, "notes": ["A learned potential took the relaxation's first steps, and DFT finished it. No distortion of lower symmetry was looked for, except any that an order of spins or orbitals brings, so the crystal may be unstable against one.", "The hull is built from a list of measured and predicted phases of these elements, in the same method. Most of those were relaxed by a learned potential and then loosely by DFT, which in a few left the potential's cell as it was.", "In our tests the cohesive energies of 22 transition metals missed by 0.4 eV per atom on average, and a compound carries its elements' errors in proportion.", "A label such as S1 counts that element's sites, in the structure's order.", "Our list of phases has no other structure of this formula, so none was compared.", "The gap in r²SCAN+rVV10 is typically 20 to 30% too narrow, by our tests."], "values": {"formation_energy_eV_per_atom": -0.399, "energy_above_hull_meV_per_atom": 2, "cohesive_energy_eV_per_atom": 3.87, "band_gap_eV": 1.24, "gap_is_direct": false, "least_direct_gap_eV": 1.54, "density_g_per_cm3": 4.77, "volume_Å3_per_atom": 22.42, "magnetic_order": "none", "dimensions_of_bonding": 1, "is_polar": false, "nearest_neighbours_Å": {"Ge–S": 2.23, "Pd–S": 2.34, "Ge–Se": 2.38}, "neighbours": {"Pd": "2 S at 2.34 Å and 2 Se at 2.44 Å [PdS₂Se₂ square, angles 85 to 97°]", "Ge": "3 S (1 at 2.23 and 2 at 2.24 Å) and 1 Se at 2.38 Å [GeS₃Se tetrahedron, angles 103 to 118°]", "Se": "1 Ge at 2.38 Å and 2 Pd at 2.44 Å", "S1": "2 Ge at 2.24 Å (103° apart)", "S2": "1 Ge at 2.23 Å and 2 Pd at 2.34 Å"}, "shortest_distances_of_other_pairs_Å": {"Pd–Pd": 3.48, "Ge–Ge": 3.5, "Pd–Ge": 3.68}, "lowest_mixture_of_other_formulas": [{"formula": "PdGeS3", "space_group": "C2/m", "share_of_atoms": 0.667, "formation_energy_eV_per_atom": -0.429, "structure_is_from": "the Materials Project"}, {"formula": "PdGeSe3", "space_group": "C2/m", "share_of_atoms": 0.333, "formation_energy_eV_per_atom": -0.346, "structure_is_from": "Alexandria"}], "energy_above_that_mixture_meV_per_atom": 2}, "structure": {"cell": {"a": 14.324, "b": 3.502, "c": 9.364, "beta": 107.33}, "sites": [["Pd", "4i", 0.1174, 0, 0.4823], ["Ge", "4i", 0.4152, 0, 0.1904], ["Se", "4i", 0.4118, 0, 0.7071], ["S", "4i", 0.1294, 0, 0.9646], ["S", "4i", 0.3251, 0, 0.3476]], "relaxed_in": "r²SCAN+rVV10", "before_relaxation": {"source": "a calculated one from the Open Quantum Materials Database", "space_group": "C2/m", "cell": {"a": 15.151, "b": 3.545, "c": 9.426, "beta": 107.01}, "sites": [["Pd", "4i", 0.1133, 0, 0.4785], ["Ge", "4i", 0.4118, 0, 0.1942], ["Se", "4i", 0.4215, 0, 0.7099], ["S", "4i", 0.1293, 0, 0.9615], ["S", "4i", 0.3268, 0, 0.3549]]}}, "notes_on_the_results": {"notes": ["Through its 2 Se and 2 S, Pd shares edges with 2 Pd, and corners with 4 Ge. Through its 1 Se and 3 S, Ge shares corners with 4 Pd and 2 Ge (Ge–S–Ge 103°).", "The strongest bonds, judged by their lengths, form chains, and the shortest contact between those is Pd–S at 3.56 Å.", "The formation energy is relative to fcc Pd (ferromagnetic in r²SCAN+rVV10, unlike the real metal; the moments lower that metal by about 10 meV per Pd atom), diamond Ge, trigonal Se and orthorhombic S₈.", "No moments survive from a start with parallel spins.", "The band gap is indirect, from the zone-boundary point k = (0, 0, 0.5) to a point near k = (0.07, 0.23, −0.51). The least direct gap lies at the zone-boundary point k = (0, 0, 0.5). Here k is in the reciprocal axes of the conventional cell."]}, "run_times": {"relaxation_and_ground_state": ["The learned potential PET-MAD, first guess at the structure, which DFT may not use (10 atoms): 21 s on 4 vCPUs (AMD EPYC).", "r²SCAN+rVV10 single point (10 atoms, 60 k-points, spin-polarised): 20 s on 4 vCPUs (AMD EPYC).", "r²SCAN+rVV10 relaxation, 2 runs (10 atoms): 12 s (225 k-points, 2 steps) and 15 s (60 k-points, 9 steps) on 16 vCPUs (AMD EPYC).", "r²SCAN+rVV10 single point with band energies (10 atoms, 60 k-points, bands at 104 k-points): 11 s on 16 vCPUs (AMD EPYC).", "r²SCAN+rVV10 single point with band energies, 2 runs (10 atoms, 60 k-points): 13 s (bands at 26 k-points) and 14 s (bands at 32 k-points) on 4 vCPUs (AMD EPYC).", "Together these used 15 vCPU-minutes."]}}